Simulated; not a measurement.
{"formula": "CsIrO4", "space_group": "I4_1/a", "property": "refractive index and optical absorption", "method": {"name": "r²SCAN by independent particles, moved to HSE06's gap, without excitons, local fields, phonons or spin–orbit coupling", "program": "dft", "known_error": "We have no test on magnets, and in our tests on 54 other crystals with direct gaps over 1.2 eV, it missed the refractive index measured below the gap by 3% on average."}, "notes": ["Spin–orbit coupling, which is left out, may change the gap and this spectrum.", "The onsets share the error of HSE06's gap. In our one test on a magnet of a 4d or 5d metal HSE06's gap was about 2 eV wider than the measured one, and in 44 magnetic insulators of 3d metals it missed by 0.7 eV on average.", "The remaining notes are on the crystal's structure and ground state.", "The magnetic orders were compared without spin–orbit coupling, which is strong on Ir, and can change which is lowest.", "r²SCAN can choose the wrong magnetic order, or give one to a crystal that really has none."], "caution": "Some of these results are doubtful; see the notes after them.", "values": {"refractive_index_at_long_wavelengths": 1.91, "electronic_permittivity": 3.66, "refractive_index_at_589_nm": 2.04, "refractive_index_at_589_nm_by_polarisation": {"across c": 2.04, "along c": 2.03}, "birefringence_at_long_wavelengths": 0.014, "birefringence_at_589_nm": 0.033, "abbe_number": null, "onset_of_direct_absorption_at_1_per_μm_eV": 2.35, "onset_above_band_gap_eV": 0.06, "onset_of_direct_absorption_at_10_per_μm_eV": 2.46, "direct_absorption_at_589_nm_per_μm": 0, "efficiency_of_an_ideal_solar_cell_0.5_μm_thick_by_direct_absorption_percent": 7.3}, "structure": {"origin_choice": 2, "cell": {"a": 6.095, "c": 13.894}, "sites": [["Cs", "4a", 0, 0.25, 0.125], ["Ir", "4b", 0, 0.25, 0.625], ["O", "16f", 0.1018, 0.0355, 0.6973]], "relaxed_in": "r²SCAN", "starting_structure": "a calculated one, made by putting other elements into a structure from the Materials Project or the Crystallography Open Database and relaxing it with the learned potential PET-OMat"}, "ground_state": {"method": "r²SCAN", "program": "dft", "energy_above_hull_meV_per_atom": 94, "magnetic_order": "antiferromagnetic"}, "notes_on_the_results": {"notes": ["Every transition is moved up by 1.20 eV, which makes the least direct gap 2.32 eV, as in HSE06. The band gap in HSE06 is 2.30 eV, and without phonons nothing is absorbed between the two.", "The transition across r²SCAN's least direct gap is forbidden or nearly so: its Kane energy 2|p|²/m is under 0.01 eV. The first transition at that point whose mean Kane energy is 1 eV or more lies 2.19 eV higher.", "The polarisations' onsets lie close together: their spread, from where one reaches 1 per μm to where all do, is 0.05 eV.", "Up to 9 eV, the mean ε₂, smoothed by 0.1 eV, has 7 peaks, of which the lowest in energy and the most prominent are 0.92 at 2.5 eV, 8.5 at 4.5 eV, 4.1 at 6.1 eV and 5.6 at 7.2 eV.", "The mean index doesn't rise from 656 nm to 486, where it is 2.00 and 1.73, so it has no Abbe number.", "Sunlight (AM1.5G) offers 9.0 mA/cm² above the band gap of 2.30 eV, of which a film 500 nm thick on a mirror, with no reflection at its front, absorbs 4.0. With only the radiative loss of a perfect absorber with that gap, a film's efficiency would be 7.3%. That is as uncertain as the absorption near the edge.", "The shift exceeds the gap that it corrects, so the strength of the absorption near the edge is uncertain. Where that absorption is strong, the index is uncertain too, even at long wavelengths. In a magnet one shift for all transitions is crude, and those within an ion's own shell, which colour many such crystals, are missing. If p, d or f levels of Ir form a band edge, spin–orbit coupling mixes them, which can brighten a weak or forbidden transition, though not one that parity forbids.", "The order of its spins splits polarisations that the given structure makes alike, so the spread of the onsets is unsure, and the birefringence may owe something to that order.", "The remaining notes are on the crystal's structure and ground state.", "Another structure of this formula, one from Alexandria in space group C2/c, lies 75 meV per atom below the crystal.", "Without a U, the gap in r²SCAN of a compound with moments on an open d shell can be several times too narrow."]}, "run_times": {"this_property": ["HSE06 single point with band energies (24 atoms, 18 k-points, bands at 7 k-points, spin-polarised): 43 s on 32 vCPUs (AMD EPYC).", "r²SCAN single point with independent-particle optics (24 atoms, 108 k-points, 218 bands, k·p interpolation between the k-points, spin-polarised): 2.2 min on 16 vCPUs (AMD EPYC).", "r²SCAN single point with independent-particle optics (24 atoms, 108 k-points, 1 k-point for the optics, 55 empty bands, spin-polarised): 53 s on 16 vCPUs (AMD EPYC).", "Together these used 72 vCPU-minutes."]}}